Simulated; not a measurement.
{"fragment": "C2", "formula": "C2", "covered_by": "O*, 12 in the cell, or 8.9 a nm²", "face": "Ru(10-15)", "about": "Part of a network of reactions for the thermal atomic layer deposition of Ru on itself. The slab was cut from the crystal at rev-vdW-DF2's lattice (a = 2.711, c = 4.276 Å), and is 7.2 Å thick, with its lowest 50% of atoms held. It has narrow (0001) terraces, between steps of both close-packed sorts. In rev-vdW-DF2's tests of this slab with Cl, CO and an adatom, a finer k-mesh than the energies' moved an energy of adsorption by up to 0.01 eV (0.6%), a wider cell (where the site was the same) by 0.01 eV (0.6%), and more held layers by 0.13 eV (7.0%), where the percentages are of those energies' mean size.", "method": "Plane-wave PAW DFT in our DFT code. rev-vdW-DF2 made the structures and vibrations, from starts that learned potentials proposed, and r²SCAN+rVV10, optB88-vdW and RPBE are single points on those structures. optB88-vdW is close kin to rev-vdW-DF2, so their agreement shows little. RPBE has no dispersion, so it binds large fragments too weakly, to the slab and to each other. A star marks what is adsorbed. Energies are electronic, with no zero-point energy unless they say so. PET-MAD ran with D3 dispersion. The slab is Ru80, with its lowest 40 atoms held, in a cell of 1.35 nm² by 22.5 Å, with a dipole correction. Its k-mesh is 2×2 shifted for structures and 3×3 for energies, which are extrapolated from a Gaussian smearing of 0.2 eV. Each energy had a search for lower electronic states. rev-vdW-DF2's also tested for a magnet, and the other methods have spin only where it found one. In a bond or a structure the slab's atoms are marked (s) and the layer's (l), and z is from the slab's highest atom under the layer alone. Atoms count as bonded within 1.22 times the sum of their covalent radii plus 0.1 Å, and hollows of different stacking aren't told apart. Wavenumbers are with the slab held still, so by the reduced mass the stretch of a bond to one of its atoms is too low, by up to about half where that atom is much the lighter. The layer is held still too, so the stretch of a heavy atom's bond to one of its light atoms can be several times too low. The layer's copies are spectators, and whatever the equation names is added to them. Every structure has that same count, which stay whole on the slab but are arranged anew, and its energy is taken against the layer alone, as its own search arranged it, which needn't be the lowest way. What is added can squeeze the spectators into the rest of a small cell, which can cost more than on a wide face at this coverage. Only a metal atom that is added, bare or in a complex, may bond to spectators, and not if one of its ligands is their like. Any other bond to one counts as another species, and so as another step. Whether such a layer would form, or last at a process's temperature, isn't tested here.", "the_layer_alone_in_rev-vdW-DF2": {"copies_by_their_bonds": {"O to 3 Ru": 8, "O to 2 Ru": 4}}, "known_errors": ["Against 9 binding energies of H, O and small molecules on Ru, Rh and Ir, derived from measurements, the mean absolute error was 0.33 eV (29% of the mean size) in rev-vdW-DF2, 0.49 (43%) in r²SCAN+rVV10, 0.33 (29%) in optB88-vdW and 0.29 (25%) in RPBE. In rev-vdW-DF2, all of them were too strong. RPBE's error is mostly that of NH₃ and two alkanes, which it binds too weakly or not at all. In rev-vdW-DF2, 7 differences between them of over 0.2 eV (0.61 on average) were 25% off, and 100% had the right sign. So rev-vdW-DF2 missed our pass mark (0.2 eV and 25%, with differences under 50% off and 85% right in sign). Trends between faces are barely tested. No measured case had a halogen, a precursor or a large ligand, or was on Mo or a compound.", "No measured case had B, Si, P, a bare cluster or a C–C scission, and the error in an energy of formation grows with each atom.", "That check is of clean faces. Among spectators only two values were checked, water's binding among O on Ru and CO's barrier to burning among O on Rh (with 0.44 of a layer, against the measured 0.5), and the mean absolute error was 0.18 eV (20% of the mean size) in rev-vdW-DF2, 0.33 (37%) in r²SCAN+rVV10, 0.18 (21%) in optB88-vdW and 0.27 (30%) in RPBE. These are too few for a pass.", "A lower arrangement may exist. A fragment that is no step's reactant has seldom had such a start.", "Of 161 random states and tops on covered faces, a search twice as long from another seed found one lower by over 0.1 eV for 29 (18%), by 1.12 eV at most, and only a higher one for 25. It found one for 1 of the 2 that had none.", "In 14 random cases with no spin in the narrower cells, VASP's r²SCAN+rVV10 gave the saddles' heights over their two ends within 0.008 eV of this program's on average (1.0% of their mean size), and 0.04 eV at worst."], "search": "The learned potential PET-MAD relaxed 64 starts, and then 32 changes to the lowest. Some were set aside, as a spectator rose out of contact with the slab (6 starts); it bonded to a spectator (4 starts). Another learned potential relaxed the lowest again. DFT relaxed 3 of the proposed structures.", "reaction": "2 CH4(g) → C2* + 4 H2(g)", "its_energy_eV": {"covered": {"rev-vdW-DF2": 3.25, "r²SCAN+rVV10": 3.72, "optB88-vdW": 3.29, "RPBE": 3.76, "range": "0.51 eV, 15% of their mean size (0.47 eV without RPBE)", "signs": "agree"}, "clean": {"rev-vdW-DF2": 1.92, "r²SCAN+rVV10": 2.09, "optB88-vdW": 2.05, "RPBE": 2.64}}, "rise_from_the_clean_face_eV": {"rev-vdW-DF2": 1.33, "r²SCAN+rVV10": 1.63, "optB88-vdW": 1.24, "RPBE": 1.12, "range": "0.51 eV, 38% of their mean size (0.39 eV without RPBE)", "signs": "agree"}, "in_rev-vdW-DF2": {"bonded": "C to 3 Ru; C to 4 Ru", "bonded_on_the_clean_face": "C to 3 Ru; C to 4 Ru", "bonds_to_the_slab_Å": {"C1–Ru(s)": [1.94, 2.14, 2.18], "C2–Ru(s)": [1.98, 2.01, 2.47, 2.54]}, "own_bonds_Å": {"C1–C2": 1.36}, "bader_charge_e": -0.83, "bader_charges_e": {"C1": -0.47, "C2": -0.37}, "work_function_eV": {"the_layer_alone": 6.38, "with_it": 6.7}, "wavenumbers_cm-1": "284 358 394 433 604 1339", "to_the_nearest_spectators_Å": ["C1–O(l) 2.88", "C2–O(l) 3.10", "C2–O(l) 3.61"], "structure_Å": "C1 0.00 0.00 -0.03; C2 1.29 0.23 0.33; Ru(s) 0.37 1.49 -1.58; Ru(s) 0.65 -1.23 -1.65; Ru(s) -1.75 -0.14 -0.85; Ru(s) 2.61 1.63 -0.13; Ru(s) 2.80 -1.04 -0.08; O(l) -0.22 2.87 -0.17; O(l) 2.81 -2.31 1.25; O(l) 3.44 3.09 0.80"}, "run_times": ["a search for a fragment's layers with the learned potential PET-MAD (112 atoms): 3,385 s on 16 vCPUs (AMD EPYC).", "anneals by molecular dynamics, and relaxations with a learned potential, and not DFT (92 atoms): 122 s on one shared H100.", "relaxations with a learned potential, and not DFT, 2 runs (92 to 94 atoms): 2 s each on one shared H100.", "rev-vdW-DF2 relaxation of a slab in our DFT code, 8 runs (92 to 94 atoms): 61 to 172 s each on 16 vCPUs (AMD EPYC, Intel Xeon).", "rev-vdW-DF2 single point on a slab in our DFT code, with a search for lower electronic states, 4 runs (92 to 94 atoms): 49 to 818 s each on 16 vCPUs (AMD EPYC, Intel Xeon).", "a search for a fragment's poses with the learned potential PET-MAD (82 atoms): 102 s on 16 vCPUs (AMD EPYC).", "a search for a fragment's poses among spectators with the learned potential PET-MAD (94 atoms): 302 s on 16 vCPUs (Intel Xeon).", "r²SCAN+rVV10 single point on a slab in our DFT code, with a search for lower electronic states, 2 runs (92 to 94 atoms): 301 to 462 s each on 16 vCPUs (AMD EPYC, Intel Xeon).", "optB88-vdW single point on a slab in our DFT code, with a search for lower electronic states, 2 runs (92 to 94 atoms): 78 to 114 s each on 16 vCPUs (AMD EPYC).", "RPBE single point on a slab in our DFT code, with a search for lower electronic states, 2 runs (92 to 94 atoms): 61 to 83 s each on 16 vCPUs (AMD EPYC).", "rev-vdW-DF2 force constants of an adsorbate by finite differences in our DFT code (94 atoms): 408 s on 16 vCPUs (AMD EPYC)."]}